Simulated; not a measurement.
{"formula": "LaBiCu2O2Te2", "space_group": "P4mm", "property": "lattice thermal conductivity", "of": {"temperature_K": 300}, "method": {"name": "harmonic phonons by finite displacements in r²SCAN", "program": "Our DFT code for the forces and phonopy 4.13 for the interpolation, with our own scripts for the force constants and sums", "known_error": "In our tests of r²SCAN, 11 of 136 crystals with a measured structure had an imaginary mode, and in 7 crystals whose lowest mode was at 20i to 73i cm⁻¹, VASP's lay within 9 cm⁻¹ of it."}, "notes": ["The vibrations are calculated without spin–orbit coupling, which can shift them with such heavy atoms.", "The remaining notes are on the crystal's structure and ground state.", "r²SCAN puts Cu's and Ag's filled d levels too high, so such a compound's gap is typically 0.6 to 1.1 eV too narrow, and can close.", "With spin–orbit coupling a gap in r²SCAN is usually too narrow, so it needn't be nearer the real one than the gap without."], "caution": "Some of these results are doubtful; see the notes after them.", "values": {"conductivity_W_per_m_K": null}, "structure": {"cell": {"a": 4.113, "c": 9.483}, "sites": [["La", "1a", 0, 0, 0], ["Bi", "1b", 0.5, 0.5, 0.2513], ["Cu", "2c", 0.5, 0, 0.6305], ["O", "2c", 0.5, 0, 0.1307], ["Te", "1a", 0, 0, 0.4556], ["Te", "1b", 0.5, 0.5, 0.8058]], "relaxed_in": "r²SCAN", "starting_structure": "a calculated one from the Open Quantum Materials Database"}, "ground_state": {"method": "r²SCAN", "program": "our DFT code", "energy_above_hull_meV_per_atom": 60, "magnetic_order": "none"}, "notes_on_the_results": {"notes": ["No conductivity was calculated, since the Boltzmann equation needs every phonon to be real.", "With so small a gap the electrons are smeared by 0.15 eV, as a metal's are, which can put some of them across it.", "There are imaginary modes at 1 of the 6 wavevectors that were calculated. The lowest calculated mode is 21i cm⁻¹ at Z. It has 59% of its kinetic energy on Bi, 14% on Te, 13% on Cu and 12% on La, and moves the atoms mostly perpendicular to c. Bi moves furthest. So the crystal would probably distort at 0 K, unless zero-point motion prevents it. Heat can make such a structure stable, which harmonic phonons can't show."]}, "run_times": {"this_property": ["Our DFT code, r²SCAN single point, 2 runs (8 atoms): 26 s (576 k-points) and 51 s (1,536 k-points) on 4 vCPUs (AMD EPYC).", "Our DFT code, r²SCAN single point, 56 runs: from 21 s (8 atoms, 576 k-points) to 3.1 min (16 atoms, 768 k-points) on 16 vCPUs, summing to 68 min.", "phonopy, phonon spectrum and thermal properties from given force constants (8 atoms): 2 s on 4 vCPUs (AMD EPYC).", "phonopy, phonon density of states from given force constants (8 atoms): 2 s on 4 vCPUs (AMD EPYC).", "Together these used 18 vCPU-hours."]}}